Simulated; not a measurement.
{"formula": "Y2RuGa8", "space_group": "P4/mmm", "property": "relaxed structure and formation energy", "method": {"name": "r²SCAN", "program": "dft", "known_error": "On alloys and other crystals with few anions or none in our tests, it missed measured formation enthalpies by 0.05 eV per atom and volumes by 1.5% on average. Its competing phases and elements may have used any of our builds. Put on one zero, their energies agreed within 0.13 meV per atom in nine of ten, but about one magnetic run in fifty ended in another state."}, "notes": ["A learned potential took the relaxation's first steps, and DFT finished it. No distortion of lower symmetry was looked for, except any that an order of spins or orbitals brings, so the crystal may be unstable against one.", "The hull is built from a list of measured and predicted phases of these elements, in the same method. Most of those were relaxed by a learned potential and then loosely by DFT, which in a few left the potential's cell as it was.", "In our tests the cohesive energies of 22 transition metals missed by 0.4 eV per atom on average, and a compound carries its elements' errors in proportion.", "The states at the Fermi level are averaged over about 0.1 eV.", "A label such as Ga1 counts that element's sites, in the structure's order.", "The formation energy is relative to hcp Y (ferromagnetic in r²SCAN, unlike the real metal; the moments lower that metal by about 40 meV per Y atom), hcp Ru and α-Ga.", "Our list of phases has no other structure of this formula, so none was compared."], "structure": {"cell": {"a": 4.259, "c": 11.164}, "sites": [["Y", "2g", 0, 0, 0.3081], ["Ru", "1a", 0, 0, 0], ["Ga", "2e", 0, 0.5, 0.5], ["Ga", "2h", 0.5, 0.5, 0.3051], ["Ga", "4i", 0, 0.5, 0.1199]], "relaxed_in": "r²SCAN", "before_relaxation": {"source": "a calculated one from the Alexandria database", "space_group": "P4/mmm", "cell": {"a": 4.291, "c": 11.291}, "sites": [["Y", "2g", 0, 0, 0.3081], ["Ru", "1a", 0, 0, 0], ["Ga", "2e", 0, 0.5, 0.5], ["Ga", "2h", 0.5, 0.5, 0.3087], ["Ga", "4i", 0, 0.5, 0.1208]]}}, "values": {"formation_energy_eV_per_atom": -0.526, "energy_above_hull_meV_per_atom": 45, "cohesive_energy_eV_per_atom": 3.91, "band_gap_eV": 0.0, "states_at_fermi_level_per_eV_per_atom": 0.27, "unenhanced_sommerfeld_coefficient_mJ_per_K2_per_mol_of_atoms": 0.64, "density_g_per_cm3": 6.86, "volume_Å3_per_atom": 18.41, "magnetic_order": "none", "dimensions_of_bonding": 3, "is_polar": false, "nearest_neighbours_Å": {"Ru–Ga": 2.52, "Ga–Ga": 2.68, "Y–Ga": 2.99}, "neighbours": {"Y": "12 Ga (4 at 2.99, 4 at 3.01 and 4 at 3.02 Å) and 1 Ru at 3.44 Å", "Ru": "8 Ga at 2.52 Å and 2 Y at 3.44 Å", "Ga1": "8 Ga (4 at 3.01 and 4 at 3.04 Å) and 4 Y at 3.02 Å [cuboctahedron]", "Ga2": "8 Ga (4 at 2.97 and 4 at 3.04 Å) and 4 Y at 3.01 Å [cuboctahedron]", "Ga3": "2 Ru at 2.52 Å, 7 Ga (1 at 2.68, 2 at 2.97 and 4 at 3.01 Å) and 2 Y at 2.99 Å"}, "lowest_mixture_of_other_formulas": [{"formula": "Y2Ga5", "space_group": "C2/m", "share_of_atoms": 0.636, "formation_energy_eV_per_atom": -0.669, "structure_is_by_analogy": true}, {"formula": "RuGa3", "space_group": "P4_2/mnm", "share_of_atoms": 0.364, "formation_energy_eV_per_atom": -0.398, "structure_is_from": "the Materials Project"}], "energy_above_that_mixture_meV_per_atom": 45}, "notes_on_the_results": {"notes": ["The relaxed crystal is itself among the listed phases, one from Alexandria.", "No lower state came from starting with parallel or opposed spins."]}, "run_times": {"relaxation_and_ground_state": ["The learned potential PET-MAD, first guess at the structure, which DFT may not use (11 atoms): 13 s on 4 vCPUs (AMD EPYC).", "r²SCAN single point, 8 runs (11 atoms): from 7 s (200 k-points, light settings) to 18 s (432 k-points) on 4 vCPUs (AMD EPYC), summing to 89 s.", "r²SCAN single point, 3 runs (22 atoms, spin-polarised, light settings): from 12 s (100 k-points) to 18 s (128 k-points) on 16 vCPUs (AMD EPYC), summing to 44 s.", "r²SCAN relaxation, 2 runs (11 atoms): 9 s (196 k-points, 5 steps) and 10 s (432 k-points, 4 steps) on 16 vCPUs (AMD EPYC).", "r²SCAN single point with band energies (11 atoms, 256 k-points, bands at 121 k-points): 10 s on 16 vCPUs (AMD EPYC).", "Together these used 26 vCPU-minutes."]}}